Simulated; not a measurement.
{"formula": "BaSr2Te3", "space_group": "P-3m1", "property": "orbital make-up of the electronic states", "method": {"name": "r²SCAN+rVV10, with Löwdin's projections of the states", "program": "our DFT code", "known_error": "In our tests on 61 crystals, our DFT code and VASP agreed within 0.05 eV on a centre and 1 point on a share nine times in ten, but another choice of orbitals often changes a share by 10 to 60% of itself, and typically moves a centre by 0.1 eV, or by 0.3 for an early metal's d and 0.7 for a metal's p."}, "notes": ["Our DFT code projects the states on free atoms' orbitals, made orthogonal by Löwdin's method, and our own script averages over energy, so counts and shares are approximate.", "A shell's centre is the mean energy of the middle 80% of its filled states, over all its element's atoms, and its marks are the means around their 10% and 90% points. Its count includes its share of the bonds, so a formally empty shell has one too.", "Energies are from the valence-band top, and states are counted down to −17 eV. A shell may have gaps between its marks, so its centre is a mean and needn't be a level. Weight in a distant band can pull a mark far out, and the centre too.", "The shares of the highest filled and the lowest empty state are means over any states that are degenerate with them. Those within 0.3 eV can differ, since a flatter band nearby can outweigh that state.", "The rest of the states lies in shells that aren't named, such as most elements' outer s, or in no orbital, as between the atoms. Most metals' empty p shells aren't projected on, so their neighbours' counts and shares take in part of that weight.", "The empty d shells of Ba and Sr are projected on for the shares, and not for the counts.", "The d shells of Ba and Sr are wide enough to take in part of the neighbours' states, so their weight in the filled states can be too high.", "These states are calculated without spin–orbit coupling, which would split Ba 5p and Te 5p.", "The remaining notes are on the crystal's structure and ground state.", "The gap in r²SCAN+rVV10 is typically 20 to 30% too narrow, by our tests.", "With spin–orbit coupling a gap in r²SCAN+rVV10 is usually too narrow, so it needn't be nearer the real one than the gap without."], "structure": {"cell": {"a": 4.794, "c": 11.76}, "sites": [["Ba", "1a", 0, 0, 0], ["Sr", "2d", "1/3", "2/3", 0.3389], ["Te", "1b", 0, 0, 0.5], ["Te", "2d", "1/3", "2/3", 0.8218]], "relaxed_in": "r²SCAN+rVV10", "starting_structure": "a calculated one from the Open Quantum Materials Database"}, "values": {"filled_shells": {"Ba 5p": {"electrons_per_atom": 6.0, "centre_eV": -12.65, "lower_mark_eV": -12.8, "upper_mark_eV": -12.1}, "Te 5s": {"electrons_per_atom": 1.8, "centre_eV": -9.59, "lower_mark_eV": -9.8, "upper_mark_eV": -9.4}, "Te 5p": {"electrons_per_atom": 5.4, "centre_eV": -1.19, "lower_mark_eV": -2.1, "upper_mark_eV": -0.6}}, "shares_within_0.3_eV_of_the_valence_band_top_percent": {"Te 5p": 92, "Sr 4d": 4, "Ba 5d": 2, "the rest": 2}, "shares_within_0.3_eV_of_the_conduction_band_bottom_percent": {"Sr 4d": 48, "Ba 5d": 46, "Te 5p": 3, "the rest": 3}, "shares_of_the_highest_filled_state_percent": {"Te 5p": 98, "the rest": 2}, "shares_of_the_lowest_empty_state_percent": {"Sr 4d": 51, "Ba 5d": 46, "the rest": 3}}, "ground_state": {"method": "r²SCAN+rVV10", "program": "our DFT code", "energy_above_hull_meV_per_atom": 6, "magnetic_order": "none"}, "notes_on_the_results": {"notes": ["The highest energy at which Ba 5p holds most of the states is −12.49 eV, and the next band begins 2.40 eV above that."]}, "run_times": {"this_property": ["Our DFT code, r²SCAN+rVV10 single point with density of states, 2 runs (6 atoms, 108 k-points, 980-point k-mesh for the density of states): 11 to 13 s each on 16 vCPUs (AMD EPYC).", "Of these, the runs added for the analysis of the shells (methods run: r²SCAN+rVV10) used 3.5 vCPU-minutes.", "Of these, the runs added for the analysis of the band edges (methods run: r²SCAN+rVV10) used 2.9 vCPU-minutes.", "A calculation may also rest on runs that weren't added for it."]}}